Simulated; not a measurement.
{"formula": "Mg3V2Si4O14", "space_group": "C2/c", "property": "effective masses", "method": {"name": "r²SCAN+U without spin–orbit coupling or phonons, as the bare bands' conductivity masses, averaged over each edge's carriers at 300 K", "program": "The DFT code and BoltzTraP2 26.3.1"}, "notes": ["A carrier's mass is the harmonic mean over directions.", "The distance to the next band is the least at one k-point, among the states within 0.1 eV of the edge.", "A density-of-states mass is that of one band with both spins which would hold as many carriers.", "The moments are held in their order, which a real crystal may have lost at 300 K. Another order, even of nearly the same energy, can halve or double a heavy mass.", "Values are capped at 50 mₑ. A heavier mass is only rough, and the interpolation's noise can make it far too light.", "These masses can depend strongly on the U, and with the same U two codes differed by a quarter in one of our tests. Real carriers in such a crystal may hop as small polarons, which are left out.", "Coordinates of k are in the reciprocal axes of the conventional cell.", "The remaining notes are on the crystal's structure and ground state.", "In our tests on oxides, the gap in r²SCAN with a U missed measured ones by 0.5 eV on average, and was about as often too wide as too narrow.", "r²SCAN+U can choose the wrong magnetic order, or give one to a crystal that really has none."], "caution": "Some of these results are doubtful; see the notes after them.", "values": {"electron_mass_mₑ": 34, "electron_masses_by_direction_mₑ": {"along c": 14, "normal to the bc plane": "over 50", "along b": "over 50"}, "electron_density_of_states_mass_mₑ": 11, "effective_density_of_conduction_states_at_300_K_per_cm3": 9.3e+20, "conduction_bottom_at": "zone-boundary point k = (1, 0, 0)", "distance_to_the_next_conduction_band_of_its_spin_eV": 0.0, "distance_to_the_conduction_bottom_of_the_other_spin_eV": 0.93, "hole_mass_mₑ": 5.8, "hole_masses_by_direction_mₑ": {"along c": 2.0, "normal to the bc plane": "over 50", "along b": "over 50"}, "hole_density_of_states_mass_mₑ": 6.5, "effective_density_of_valence_states_at_300_K_per_cm3": 4.1e+20, "valence_top_at": "zone-boundary point k = (1, 0, 0)", "distance_to_the_next_valence_band_of_its_spin_eV": 0.14, "distance_to_the_valence_top_of_the_other_spin_eV": 2.46}, "structure": {"cell": {"a": 16.632, "b": 7.571, "c": 9.795, "beta": 123.67}, "sites": [["Mg", "4e", 0, 0.3937, 0.25], ["Mg", "8f", 0.1737, 0.0975, 0.3967], ["V", "4a", 0, 0, 0], ["V", "4e", 0, 0.8055, 0.25], ["Si", "8f", 0.1194, 0.3584, 0.1016], ["Si", "8f", 0.1824, 0.2802, 0.7073], ["O", "8f", 0.0483, 0.412, 0.9125], ["O", "8f", 0.0703, 0.2268, 0.1709], ["O", "8f", 0.0804, 0.0362, 0.9206], ["O", "8f", 0.1022, 0.1434, 0.6894], ["O", "8f", 0.1549, 0.4781, 0.7338], ["O", "8f", 0.1996, 0.2892, 0.5611], ["O", "8f", 0.2179, 0.2812, 0.1248]], "relaxed_in": "r²SCAN+U (U = 1 eV on V)", "starting_structure": "a calculated one from the Materials Project"}, "ground_state": {"method": "r²SCAN+U", "program": "dft", "energy_above_hull_meV_per_atom": 92, "magnetic_order": "ferromagnetic", "kind_of_order_is_decided_in_this_method": false}, "notes_on_the_results": {"notes": ["Electrons, whose edge lies at the zone-boundary point k = (1, 0, 0): 14.0 mₑ along c, 81 normal to the bc plane and 210 along b, with a harmonic mean of 33.9. Their density-of-states mass, that of one band with both spins which would hold as many carriers as all their valleys do, is 11.1 mₑ. At the edge's own wavevector, the next band of its spin lies 0.11 eV higher. Among the states within 0.1 eV of the edge, that vertical distance falls to zero. The other spin's edge lies about 0.93 eV higher.", "Holes, whose edge lies at the zone-boundary point k = (1, 0, 0): 1.98 mₑ along c, 140 normal to the bc plane and 460 along b, with a harmonic mean of 5.84. Their density-of-states mass, that of one band with both spins which would hold as many carriers as all their valleys do, is 6.46 mₑ. At the edge's own wavevector, the next band of its spin lies 0.32 eV lower. Among the states within 0.1 eV of the edge, that vertical distance falls to about 0.14 eV. The other spin's edge lies about 2.46 eV lower.", "The gap of these bands, 1.43 eV, is well under HSE06's, 3.06, but HSE06 can overstate the gaps of such compounds, so either may be the nearer.", "The remaining notes are on the crystal's structure and ground state.", "The magnetic order is undecided, since the lowest states are too close to rank with confidence."], "on_the_method": {"known_error": "We have no test on magnets or on bands as narrow as its electrons' and holes', whose masses depend strongly on the functional and the U, and whose real carriers often hop as small polarons."}}, "run_times": {"this_property": ["r²SCAN+U single point with band energies, 5 runs (46 atoms, 128 k-points, spin-polarised): from 90 s (bands at 36 k-points) to 6.4 min (bands at 251 k-points) on 16 vCPUs (Intel Xeon), summing to 22 min.", "BoltzTraP2, band interpolation and Boltzmann transport (46 atoms, 8 bands, 522 irreducible k-points): 6 s on 4 vCPUs (AMD EPYC).", "Together these used 5.9 vCPU-hours."]}}